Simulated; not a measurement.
{"formula": "LaNiAl", "space_group": "Pnma", "property": "plasma frequency and Fermi velocity", "method": {"name": "r²SCAN", "program": "The DFT code and BoltzTraP2 26.3.1", "known_error": "In our tests on 28 metals, its plasma frequencies missed the measured ones by 13% in the median and were mostly too high, most of all in the magnets Fe and FeSn, at 1.7 and 2.6 times the measured."}, "notes": ["BoltzTraP2 interpolated the bands from 7098 irreducible k-points. The sums over the Fermi surface are at 300 K, without spin–orbit coupling. The plasma frequency is Drude's, unscreened. All electrons are taken to have one mean free path λ, which isn't calculated. Correlations that make electrons heavier are left out."], "caution": "The crystal's structure or ground state is in some doubt; see the notes after the results.", "values": {"plasma_frequency_eV": 2.07, "rms_fermi_velocity_1e5_m_per_s": 3.29, "resistivity_times_mean_free_path_1e-16_ohm_m2": 42.5, "lowest_plasma_frequency_eV": 1.59, "highest_plasma_frequency_eV": 2.44, "resistivity_times_mean_free_path_along_best_axis_1e-16_ohm_m2": 33.2, "resistivity_times_mean_free_path_along_worst_axis_1e-16_ohm_m2": 71.2}, "structure": {"cell": {"a": 7.075, "b": 4.442, "c": 7.604}, "sites": [["La", "4c", 0.0578, 0.25, 0.1618], ["Ni", "4c", 0.2855, 0.25, 0.873], ["Al", "4c", 0.1242, 0.25, 0.5623]], "relaxed_in": "r²SCAN", "starting_structure": "a guess, made by putting other elements into another crystal's structure, and relaxing or resizing it with learned potentials"}, "ground_state": {"method": "r²SCAN", "program": "dft", "energy_above_hull_meV_per_atom": 29, "magnetic_order": "none"}, "notes_on_the_results": {"notes": ["The plasma frequency is 2.44 eV along b, 2.09 along a and 1.59 along c, with a root mean square of 2.07. On their own k-mesh, these sums have 0.30 states per eV and atom at the Fermi level.", "The resistivity times λ is 33.2 × 10⁻¹⁶ Ω m² along b, 37.8 along a and 71.2 along c, with a harmonic mean of 42.5.", "The remaining notes are on the crystal's structure and ground state.", "The crystal lies 29 meV per atom above another structure of this formula, one from OQMD in space group C2/m."]}, "run_times": {"this_property": ["r²SCAN single point with band energies, 18 runs (12 atoms, 180 k-points): from 7 s (bands at 69 k-points) to 88 s (bands at 1,183 k-points) on 16 vCPUs, summing to 9.5 min.", "BoltzTraP2, band interpolation and Boltzmann transport, 5 runs (12 atoms, 8 bands): from 2 s (69 irreducible k-points) to 39 s (2,565 irreducible k-points) on 4 vCPUs (AMD EPYC), summing to 52 s.", "BoltzTraP2, band interpolation and Boltzmann transport (12 atoms, 8 bands, 7,098 irreducible k-points): 2.8 min on 32 vCPUs (Intel Xeon).", "Together these used 4.1 vCPU-hours."]}}